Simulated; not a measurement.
{"formula": "V5W4Pd", "space_group": "P4/mmm", "property": "magnetic moments under pressure", "method": {"name": "r²SCAN, from cells of slightly less and more volume with the shape and atoms relaxed, at 0 K", "program": "dft", "known_error": "In our tests of r²SCAN on three strongly magnetic metals, the net moment's fall with pressure was within 12% of the measured one in two of them, but three times too small in YFe₂, and in 29 crystals whose d ln m/d ln V was 1 or more, another meta-GGA found no magnetic order in half, and typically differed by a factor of two in the rest."}, "notes": ["The values leave out spin–orbit coupling.", "The remaining notes are on the crystal's structure and ground state.", "r²SCAN can give a metal moments that are too large, or that the real one lacks, and can choose the wrong order."], "caution": "The crystal's structure or ground state is in some doubt; see the notes after the results.", "structure": {"cell": {"a": 3.074, "c": 15.307}, "sites": [["V", "1a", 0, 0, 0], ["V", "2g", 0, 0, 0.2006], ["V", "2g", 0, 0, 0.3955], ["W", "2h", 0.5, 0.5, 0.0997], ["W", "2h", 0.5, 0.5, 0.3007], ["Pd", "1d", 0.5, 0.5, 0.5]], "relaxed_in": "r²SCAN", "starting_structure": "a calculated one from the Alexandria database"}, "values": {"log_moment_slope_with_log_volume": 3.83, "hydrostatic_bulk_modulus_GPa": 234}, "ground_state": {"method": "r²SCAN", "program": "dft", "energy_above_hull_meV_per_atom": 44, "magnetic_order": "ferromagnetic", "kind_of_order_is_decided_in_this_method": false}, "notes_on_the_results": {"notes": ["With 2% less and more volume (steps of 0.02 in ln V), and the shape and atoms relaxed, in the same magnetic order, the pressure changes by +4.90 and −4.48 GPa, which is a bulk modulus of 234 GPa. Each 1% of volume changes a by 0.31% and c by 0.38%.", "The integral of the spin density's size, which is 0.27 μB per atom, changes by −7.45% when squeezed and by +7.88% when stretched, so d ln m/d ln V is 3.83. The net moment changes by −0.070 and +0.062 μB per formula unit.", "The remaining notes are on the crystal's structure and ground state.", "The magnetic order is undecided, since the lowest states are too close to rank with confidence."]}, "run_times": {"this_property": ["r²SCAN relaxation in a fixed cell, 5 runs (10 atoms, 676 k-points, spin-polarised): from 32 s (2 steps) to 57 s (3 steps) on 16 vCPUs (Intel Xeon), summing to 3.6 min."]}}